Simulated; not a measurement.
{"formula": "Ca2Mn2C2N", "space_group": "C2/m", "property": "magnetic moments under pressure", "method": {"name": "r²SCAN, from cells of slightly less and more volume with the shape and atoms relaxed, at 0 K", "program": "dft", "known_error": "In our tests of r²SCAN on three strongly magnetic metals, the net moment's fall with pressure was within 12% of the measured one in two of them, but three times too small in YFe₂, and in 29 crystals whose d ln m/d ln V was 1 or more, another meta-GGA found no magnetic order in half, and typically differed by a factor of two in the rest."}, "notes": ["The remaining notes are on the crystal's structure and ground state.", "r²SCAN can give a metal moments that are too large, or that the real one lacks, and can choose the wrong order."], "structure": {"cell": {"a": 10.396, "b": 3.359, "c": 6.237, "beta": 123.46}, "sites": [["Ca", "4i", 0.4338, 0, 0.6759], ["Mn", "4i", 0.1988, 0, 0.0822], ["C", "4i", 0.2024, 0, 0.7629], ["N", "2a", 0, 0, 0]], "relaxed_in": "r²SCAN", "starting_structure": "a calculated one from the Alexandria database"}, "values": {"log_moment_slope_with_log_volume": 1.2, "hydrostatic_bulk_modulus_GPa": 108}, "ground_state": {"method": "r²SCAN", "program": "dft", "energy_above_hull_meV_per_atom": 63, "magnetic_order": "antiferromagnetic"}, "notes_on_the_results": {"notes": ["With 2% less and more volume (steps of 0.02 in ln V), and the shape and atoms relaxed, in the same magnetic order, the pressure changes by +2.26 and −2.05 GPa, which is a bulk modulus of 108 GPa. Each 1% of volume changes a by 0.30%, b by 0.33% and c by 0.35%, and the angles too.", "The integral of the spin density's size, which is 0.71 μB per atom, changes by −2.48% when squeezed and by +2.32% when stretched, so d ln m/d ln V is 1.20."]}, "run_times": {"this_property": ["r²SCAN relaxation in a fixed cell, 7 runs (14 atoms, 540 k-points, spin-polarised): from 23 s (2 steps) to 69 s (3 steps) on 16 vCPUs, summing to 6.5 min."]}}